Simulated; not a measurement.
{"step": "CH3OH* → CH3* + OH*", "covered_by": "F*, 12 in the cell, or 11.9 a nm²", "face": "Rh(111)", "about": "Part of a network of reactions for the thermal atomic layer deposition of Rh on itself. The slab was cut from the crystal at rev-vdW-DF2's lattice (a = 3.811 Å), and is 6.6 Å thick, with its lowest 50% of atoms held. In rev-vdW-DF2's tests of this slab with Cl, CO and an adatom, a finer k-mesh than the energies' moved an energy of adsorption by up to 0.01 eV (0.6%), a wider cell (where the site was the same) by 0.04 eV (2.1%), and more held layers by 0.06 eV (3.0%), where the percentages are of those energies' mean size. The clean slab has no moment in rev-vdW-DF2, but r²SCAN+rVV10 has a magnetic state that is 3 meV an atom lower, which isn't used.", "method": "Plane-wave PAW DFT in our DFT code. rev-vdW-DF2 made the structures and vibrations, from starts that learned potentials proposed, and r²SCAN+rVV10, optB88-vdW and RPBE are single points on those structures. optB88-vdW is close kin to rev-vdW-DF2, so their agreement shows little. RPBE has no dispersion, so it binds large fragments too weakly, to the slab and to each other. A star marks what is adsorbed. Energies are electronic, with no zero-point energy unless they say so. PET-MAD ran with D3 dispersion. The slab is Rh64, with its lowest 32 atoms held, in a cell of 1.01 nm² by 25 Å, with a dipole correction. Its k-mesh is 2×2 shifted for structures and 3×3 shifted for energies, which are extrapolated from a Gaussian smearing of 0.2 eV. Each energy had a search for lower electronic states. rev-vdW-DF2's also tested for a magnet, and the other methods have spin only where it found one. In a bond or a structure the slab's atoms are marked (s) and the layer's (l), and z is from the slab's highest atom under the layer alone. Atoms count as bonded within 1.22 times the sum of their covalent radii plus 0.1 Å, and hollows of different stacking aren't told apart. Wavenumbers are with the slab held still, so by the reduced mass the stretch of a bond to one of its atoms is too low, by up to about half where that atom is much the lighter. The layer is held still too, so the stretch of a heavy atom's bond to one of its light atoms can be several times too low. The layer's copies are spectators, and whatever the equation names is added to them. Every structure has that same count, which stay whole on the slab but are arranged anew, and its energy is taken against the layer alone, as its own search arranged it, which needn't be the lowest way. What is added can squeeze the spectators into the rest of a small cell, which can cost more than on a wide face at this coverage. Only a metal atom that is added, bare or in a complex, may bond to spectators, and not if one of its ligands is their like. Any other bond to one counts as another species, and so as another step. Whether such a layer would form, or last at a process's temperature, isn't tested here. Each reactant and product is at its lowest found, in a cell of its own with the whole layer.", "the_layer_alone_in_rev-vdW-DF2": {"copies_by_their_bonds": {"F to 2 Rh": 6, "F to 1 Rh": 4, "F to 3 Rh": 2}}, "search": "The learned potential PET-MAD began 36 scans and 80 guesses with the bonds half made, tried tops in 144 further arrangements of the spectators, and refined the lowest. DFT tried 2 of its lowest paths, and a lower one may exist. Moves between sites, of the spectators too, are taken to be faster than the step.", "known_errors": ["Against 15 barriers of small molecules on Ru, Rh, Ir and NiAl, derived from measurements (three are those of functionals that match molecular beams, one of them RPBE), the mean absolute error was 0.41 eV (46% of the mean size) in rev-vdW-DF2, 0.50 (55%) in r²SCAN+rVV10, 0.35 (39%) in optB88-vdW and 0.16 (18%) in RPBE. On average rev-vdW-DF2 put the 7 from the gas 0.56 eV (77%) too low, the 5 splittings on the surface 0.29 eV (31%) too low and the 3 recombinations 0.28 eV (22%) too high. In rev-vdW-DF2, 29 differences between them of over 0.2 eV (0.87 on average) were 58% off, and 86% had the right sign. So rev-vdW-DF2 missed our pass mark (0.2 eV and 25%, with differences under 50% off and 85% right in sign). RPBE met it. Trends between faces are barely tested. No measured case had a halogen, a precursor or a large ligand, or was on Mo or a silicide.", "That check is of clean faces. Among spectators only two values were checked, water's binding among O on Ru and CO's barrier to burning among O on Rh (with 0.44 of a layer, against the measured 0.5), and the mean absolute error was 0.18 eV (20% of the mean size) in rev-vdW-DF2, 0.33 (37%) in r²SCAN+rVV10, 0.18 (21%) in optB88-vdW and 0.27 (30%) in RPBE. These are too few for a pass.", "A lower arrangement may exist. A fragment that is no step's reactant has seldom had such a start.", "Of 161 random states and tops on covered faces, a search twice as long from another seed found one lower by over 0.1 eV for 29 (18%), by 1.12 eV at most, and only a higher one for 25. It found one for 1 of the 2 that had none.", "In 14 random cases with no spin in the narrower cells, VASP's r²SCAN+rVV10 gave the saddles' heights over their two ends within 0.008 eV of this program's on average (1.0% of their mean size), and 0.04 eV at worst."], "outcome": "The top is a saddle that was converged on DFT's forces, with a negative curvature along its mode. DFT relaxations from its two sides gave the structures before and after it. Those could stop at 0.05 eV/Å, so either may be a shelf and no true minimum.", "top_above_the_reactants_eV": {"covered": {"rev-vdW-DF2": 2.97, "r²SCAN+rVV10": 3.1, "optB88-vdW": 2.93, "RPBE": 3.18, "range": "0.25 eV, 8% of their mean size (0.17 eV without RPBE)"}, "clean": {"rev-vdW-DF2": 1.83, "r²SCAN+rVV10": 1.92, "optB88-vdW": 1.83, "RPBE": 1.99}}, "top_above_the_free_molecule_eV": {"covered": {"rev-vdW-DF2": 1.54, "r²SCAN+rVV10": 1.47, "optB88-vdW": 1.43, "RPBE": 2.73, "range": "1.30 eV, 73% of their mean size (0.11 eV without RPBE)", "signs": "agree"}, "clean": {"rev-vdW-DF2": 1.17, "r²SCAN+rVV10": 1.1, "optB88-vdW": 1.13, "RPBE": 1.96}}, "top_above_the_products_eV": {"covered": {"rev-vdW-DF2": 1.81, "r²SCAN+rVV10": 1.86, "optB88-vdW": 1.71, "RPBE": 1.7, "range": "0.16 eV, 9% of their mean size (0.15 eV without RPBE)"}, "clean": {"rev-vdW-DF2": 2.03, "r²SCAN+rVV10": 2.35, "optB88-vdW": 1.91, "RPBE": 1.76}}, "reaction_energy_eV": {"covered": {"rev-vdW-DF2": 1.16, "r²SCAN+rVV10": 1.24, "optB88-vdW": 1.22, "RPBE": 1.48, "range": "0.32 eV, 25% of their mean size (0.08 eV without RPBE)", "signs": "agree"}, "clean": {"rev-vdW-DF2": -0.21, "r²SCAN+rVV10": -0.43, "optB88-vdW": -0.08, "RPBE": 0.23}}, "rise_of_the_top_from_the_clean_face_eV": {"rev-vdW-DF2": 0.36, "r²SCAN+rVV10": 0.37, "optB88-vdW": 0.3, "RPBE": 0.76, "range": "0.46 eV, 103% of their mean size (0.07 eV without RPBE)", "signs": "agree"}, "rates": {"about": "By transition-state theory, at kT/h over the highest in free energy of the top and the two sides, with no tunnelling, diffusion or count of equivalent paths. Where two fragments meet, a constant is per site, and is to be multiplied by both coverages. The adsorbate's atoms vibrate harmonically on a rigid slab, with imaginary modes and those under 50 cm⁻¹ raised to that, which understates the entropy of what is loosely bound. They leave out the layer's own vibrations and the entropy of its arrangements.", "°C": [200, 300, 400], "forward": {"rev-vdW-DF2_zero_point_change_to_the_top_eV": -0.14, "rev-vdW-DF2_prefactor_over_the_top_at_300_°C_per_s": "9.6e+12", "log10_rate_constant_per_s": {"rev-vdW-DF2": [-17.3, -11.9, -8.1], "r²SCAN+rVV10": [-18.6, -13.0, -9.0], "optB88-vdW": [-16.8, -11.5, -7.8], "RPBE": [-19.5, -13.8, -9.7], "range": [2.7, 2.3, 1.9], "range_without_RPBE": [1.8, 1.5, 1.2]}}, "backward": {"rev-vdW-DF2_zero_point_change_to_the_top_eV": -0.03, "rev-vdW-DF2_prefactor_over_the_top_at_300_°C_per_s": "1.6e+13", "log10_rate_constant_per_s": {"rev-vdW-DF2": [-5.8, -2.4, 0.0], "r²SCAN+rVV10": [-6.3, -2.9, -0.4], "optB88-vdW": [-4.7, -1.5, 0.7], "RPBE": [-4.7, -1.5, 0.8], "range": [1.6, 1.4, 1.2], "range_without_RPBE": [1.6, 1.4, 1.1]}}, "from_the_gas": {"about": "Of an ideal gas that is trapped at every collision, and then either leaves or takes this step, on 15 sites a nm². It assumes a free way to where the path begins, which may be a ready hole in the layer, so the real chance may be orders of magnitude lower.", "collisions_per_site_and_s_at_10_Pa": [14000.0, 13000.0, 12000.0], "log10_chance_per_collision_if_the_way_in_is_free": {"rev-vdW-DF2": [-19.9, -17.0, -15.0], "r²SCAN+rVV10": [-19.2, -16.5, -14.5], "optB88-vdW": [-18.8, -16.1, -14.2], "RPBE": [-32.6, -27.5, -23.9], "range": [13.8, 11.4, 9.7], "range_without_RPBE": [1.1, 0.9, 0.8]}}}, "in_rev-vdW-DF2": {"apart": {"CH3OH*": "O to 1 Rh", "CH3*": "C to 1 Rh", "OH*": "O to 2 Rh"}, "along_the_path": {"before": {"eV_against_the_top_on_the_structures_mesh": -2.87, "parting_C1–O5_Å": 1.45, "bonded": "O to 1 Rh"}, "top": {"eV_against_the_top_on_the_structures_mesh": 0.0, "parting_C1–O5_Å": 2.41, "bonded": "O to 1 Rh"}, "after": {"eV_against_the_top_on_the_structures_mesh": -0.72, "parting_C1–O5_Å": 2.86, "bonded": "C to 1 Rh; O to 1 Rh"}}, "at_the_top": {"bonds_to_the_slab_Å": {"O5–Rh(s)": [1.9]}, "own_bonds_Å": {"C1–H2": 1.09, "C1–H3": 1.09, "C1–H4": 1.09, "O5–H6": 1.0}, "bader_charge_e": 0.23, "bader_charges_e": {"C1": -0.01, "H2": 0.16, "H3": 0.16, "H4": 0.16, "O5": -0.84, "H6": 0.61}, "work_function_eV": {"the_layer_alone": 8.14, "with_it": 7.2}, "wavenumbers_cm-1": "351i 156 168 183 201 263 436 523 567 601 989 1094 1359 1360 3002 3180 3185 3218", "to_the_nearest_spectators_Å": ["H6–F(l) 1.75", "H4–F(l) 2.01", "H2–F(l) 2.17"], "structure_Å": "C1 0.00 0.00 2.76; H2 -0.27 1.03 2.99; H3 0.92 -0.42 3.16; H4 -0.79 -0.68 2.44; O5 1.84 1.30 1.89; H6 2.10 2.21 2.22; Rh(s) 1.80 1.33 -0.01; F(l) 3.06 3.63 1.89; F(l) -1.68 -2.30 1.65; F(l) -1.39 2.29 1.63"}}, "run_times": ["a search for a fragment's layers with the learned potential PET-MAD (88 atoms): 1,709 s on 16 vCPUs (AMD EPYC).", "anneals by molecular dynamics, and relaxations with a learned potential, and not DFT (76 atoms): 104 s on one shared H100.", "relaxations with a learned potential, and not DFT (76 atoms): 2 s on one shared H100.", "rev-vdW-DF2 relaxation of a slab in our DFT code, 4 runs (76 atoms): 58 to 104 s each on 16 vCPUs (AMD EPYC).", "rev-vdW-DF2 single point on a slab in our DFT code, with a search for lower electronic states, 4 runs (76 to 82 atoms): 35 to 1,778 s each on 16 vCPUs (AMD EPYC, Intel Xeon).", "a search for a fragment's poses with the learned potential PET-MAD (70 atoms): 238 s on 16 vCPUs (AMD EPYC).", "a search for a step's saddles with the learned potential PET-MAD, 2 runs (70 to 82 atoms): 1,313 to 2,212 s each on 16 vCPUs (AMD EPYC).", "a search for a fragment's poses among spectators with the learned potential PET-MAD (82 atoms): 372 s on 16 vCPUs (Intel Xeon).", "rev-vdW-DF2 search for a saddle and its ends in our DFT code, with the learned potential PET-MAD choosing the steps (82 atoms): 5,454 s on 16 vCPUs (Intel Xeon).", "r²SCAN+rVV10 single point on a slab in our DFT code, with a search for lower electronic states, 2 runs (76 to 82 atoms): 178 to 393 s each on 16 vCPUs (AMD EPYC, Intel Xeon).", "optB88-vdW single point on a slab in our DFT code, with a search for lower electronic states, 2 runs (76 to 82 atoms): 57 to 65 s each on 16 vCPUs (AMD EPYC).", "RPBE single point on a slab in our DFT code, with a search for lower electronic states, 2 runs (76 to 82 atoms): 43 to 102 s each on 16 vCPUs (AMD EPYC, Intel Xeon).", "rev-vdW-DF2 force constants of an adsorbate by finite differences in our DFT code (82 atoms): 676 s on 16 vCPUs (Intel Xeon)."]}